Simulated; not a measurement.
{"formula": "RhAgIn2", "space_group": "P4/mmm", "property": "orbital make-up of the electronic states", "method": {"name": "r²SCAN, with Löwdin's projections of the states", "program": "our DFT code", "known_error": "In our tests on 61 crystals, our DFT code and VASP agreed within 0.05 eV on a centre and 1 point on a share nine times in ten, but another choice of orbitals often changes a share by 10 to 60% of itself, and typically moves a centre by 0.1 eV, or by 0.3 for an early metal's d and 0.7 for a metal's p."}, "notes": ["Our DFT code projects the states on free atoms' orbitals, made orthogonal by Löwdin's method, and our own script averages over energy, so counts and shares are approximate.", "A shell's centre is the mean energy of the middle 80% of its filled states, over all its element's atoms, and its marks are the means around their 10% and 90% points. Its count includes its share of the bonds, so a formally empty shell has one too.", "Energies are from the Fermi level, and states are counted down to −12 eV, or −17 for In 5s and In 5p. A shell may have gaps between its marks, so its centre is a mean and needn't be a level. Weight in a distant band can pull a mark far out, and the centre too.", "Densities of states are of both spins, and are converged to about 5%, except beside narrow peaks and in dips. Those at the Fermi level are averaged over about 0.1 eV, so beside a steep edge they take in its tail.", "The rest of the states lies in shells that aren't named, such as most elements' outer s, or in no orbital, as between the atoms. Most metals' empty p shells aren't projected on, so their neighbours' counts and shares take in part of that weight.", "These states are calculated without spin–orbit coupling, which would split In 5p."], "structure": {"cell": {"a": 3.235, "c": 6.949}, "sites": [["Rh", "1a", 0, 0, 0], ["Ag", "1b", 0, 0, 0.5], ["In", "2h", 0.5, 0.5, 0.2286]], "relaxed_in": "r²SCAN", "starting_structure": "a calculated one from the Alexandria database"}, "values": {"filled_shells": {"Rh 4d": {"electrons_per_atom": 8.5, "centre_eV": -2.39, "lower_mark_eV": -4.3, "upper_mark_eV": -1.0}, "Ag 4d": {"electrons_per_atom": 9.8, "centre_eV": -5.53, "lower_mark_eV": -6.5, "upper_mark_eV": -4.5}, "In 5s": {"electrons_per_atom": 1.1, "centre_eV": -6.63, "lower_mark_eV": -9.1, "upper_mark_eV": -2.1}, "In 5p": {"electrons_per_atom": 2.2, "centre_eV": -3.98, "lower_mark_eV": -7.8, "upper_mark_eV": -0.9}}, "states_at_the_fermi_level_per_eV_per_atom": 0.52, "mean_states_per_eV_per_atom_in_ranges_from_the_fermi_level": {"−1.5 to 0 eV": 0.44, "−0.3 to 0 eV": 0.47, "0 to 0.3 eV": 0.43, "0 to 1.5 eV": 0.35}, "shares_at_the_fermi_level_percent": {"Rh 4d": 48, "In 5p": 27, "In 5s": 15, "Ag 4d": 3, "the rest": 7}, "states_at_the_fermi_level_per_eV_per_atom_of_its_element": {"Rh 4d": 1.01, "Ag 4d": 0.054, "In 5s": 0.16, "In 5p": 0.28}}, "ground_state": {"method": "r²SCAN", "program": "our DFT code", "energy_above_hull_meV_per_atom": 114, "magnetic_order": "none"}, "notes_on_the_results": {"notes": ["Within 1.5 eV of the Fermi level the density of states, per eV and atom and averaged over about 0.1 eV, is highest (0.83) at the lower end of that range. Within 1.5 eV of the Fermi level it is lowest (0.26) at +0.75 eV."]}, "run_times": {"this_property": ["Our DFT code, r²SCAN single point with density of states (4 atoms, 605 k-points, 4,000-point k-mesh for the density of states): 33 s on 4 vCPUs (Intel Xeon)."]}}